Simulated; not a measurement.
{"formula": "Cr2Pd2C", "space_group": "R-3m", "property": "orbital make-up of the electronic states", "method": {"name": "r²SCAN, with Löwdin's projections of the states", "program": "our DFT code", "known_error": "In our tests on 61 crystals, our DFT code and VASP agreed within 0.05 eV on a centre and 1 point on a share nine times in ten, but another choice of orbitals often changes a share by 10 to 60% of itself, and typically moves a centre by 0.1 eV, or by 0.3 for an early metal's d and 0.7 for a metal's p."}, "notes": ["Our DFT code projects the states on free atoms' orbitals, made orthogonal by Löwdin's method, and our own script averages over energy, so counts and shares are approximate.", "A shell's centre is the mean energy of the middle 80% of its filled states, over all its element's atoms, and its marks are the means around their 10% and 90% points. Its count includes its share of the bonds, so a formally empty shell has one too.", "Energies are from the Fermi level, and states are counted down to −12 eV, or −17 for Cr 3d and C 2p. A shell may have gaps between its marks, so its centre is a mean and needn't be a level. Weight in a distant band can pull a mark far out, and the centre too.", "Densities of states are of both spins, and are converged to about 5%, except beside narrow peaks and in dips. Those at the Fermi level are averaged over about 0.1 eV, so beside a steep edge they take in its tail.", "The rest of the states lies in shells that aren't named, such as most elements' outer s, or in no orbital, as between the atoms. Most metals' empty p shells aren't projected on, so their neighbours' counts and shares take in part of that weight.", "The remaining notes are on the crystal's structure and ground state.", "r²SCAN puts the magnetic metals Cr, Fe and Co too low in energy beside many of their compounds, so one that has been made can seem unstable, most of all where that element is among its competing phases.", "r²SCAN can give a metal moments that are too large, or that the real one lacks, and can choose the wrong order."], "caution": "The crystal's structure or ground state is in some doubt; see the notes after the results.", "values": {"filled_shells": {"Cr 3d": {"electrons_per_atom": 5.0, "centre_eV": -2.68, "lower_mark_eV": -6.3, "upper_mark_eV": -0.5}, "Pd 4d": {"electrons_per_atom": 9.3, "centre_eV": -2.83, "lower_mark_eV": -4.6, "upper_mark_eV": -1.0}, "C 2p": {"electrons_per_atom": 3.3, "centre_eV": -4.97, "lower_mark_eV": -6.7, "upper_mark_eV": -2.7}}, "states_at_the_fermi_level_per_eV_per_atom": 0.72, "mean_states_per_eV_per_atom_in_ranges_from_the_fermi_level": {"−1.5 to 0 eV": 0.94, "−0.3 to 0 eV": 0.75, "0 to 0.3 eV": 0.72, "0 to 1.5 eV": 0.69}, "shares_at_the_fermi_level_percent": {"Cr 3d": 60, "Pd 4d": 28, "C 2p": 3, "the rest": 9}, "states_at_the_fermi_level_per_eV_per_atom_of_its_element": {"Cr 3d": 1.07, "Pd 4d": 0.51, "C 2p": 0.098}}, "structure": {"cell": {"a": 2.848, "c": 26.15}, "sites": [["Cr", "6c", 0, 0, 0.3759], ["Pd", "6c", 0, 0, 0.1227], ["C", "3a", 0, 0, 0]], "relaxed_in": "r²SCAN", "starting_structure": "a calculated one, made by putting other elements into a structure from the Materials Project or the Crystallography Open Database and relaxing it with the learned potential PET-OMat"}, "ground_state": {"method": "r²SCAN", "program": "our DFT code", "energy_above_hull_meV_per_atom": 100, "magnetic_order": "antiferromagnetic"}, "notes_on_the_results": {"notes": ["Within 1.5 eV of the Fermi level the density of states, per eV and atom and averaged over about 0.1 eV, is highest (1.23) at the lower end of that range. Within 1.5 eV of the Fermi level it is lowest (0.52) at +0.75 eV.", "The remaining notes are on the crystal's structure and ground state.", "In its magnetic order, a distortion strains the crystal by up to 1.1% and shifts atoms by up to 0.08 Å, which is averaged out in the structure that is given."]}, "run_times": {"this_property": ["Our DFT code, r²SCAN single point with density of states (20 atoms, 192 k-points, 1,288-point k-mesh for the density of states, spin-polarised): 3.7 min on 16 vCPUs (AMD EPYC)."]}}